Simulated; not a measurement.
{"formula": "Fe2Al9", "space_group": "P2_1/c", "property": "surface energy and work function", "of": {"face": "(0 0 1)", "terminations": ["Fe, with 2 Al at 0.52 Å beneath it as cut", "Al, with 3 Al at 0.39 Å beneath it as cut"]}, "method": {"name": "r²SCAN on a slab", "program": "dft"}, "notes": ["The cut breaks 36.3 Al–Al (2.70 to 3.04 Å) and 13.0 Fe–Al (2.36 to 2.51 Å) bonds per nm², for the two new faces together.", "The slab's two sides differ, so its energy and stress are their means, and any pair of numbers is in the order of the terminations.", "The slab is bare and stoichiometric. A learned potential (PET-OMat) chose its cut and starting positions, from which r²SCAN relaxed it, with its middle held.", "The remaining notes are on the crystal's structure and ground state.", "r²SCAN puts the magnetic metals Cr, Fe and Co too low in energy beside many of their compounds, so one that has been made can seem unstable, most of all where that element is among its competing phases."], "caution": "Some of these results are doubtful; see the notes after them.", "values": {"mean_surface_energy_J_per_m2": null, "work_function_eV": null}, "structure": {"cell": {"a": 6.089, "b": 6.326, "c": 8.601, "beta": 95.08}, "sites": [["Fe", "4e", 0.263, 0.1173, 0.834], ["Al", "2a", 0, 0, 0], ["Al", "4e", 0.0755, 0.6928, 0.2247], ["Al", "4e", 0.2212, 0.1196, 0.5454], ["Al", "4e", 0.3906, 0.6875, 0.4941], ["Al", "4e", 0.4178, 0.0471, 0.2703]], "relaxed_in": "r²SCAN", "starting_structure": "a calculated one from the Materials Project", "slab": {"atoms": 44, "thickness_A": 17.1, "surface_cell": {"a": 6.09, "b": 6.33, "gamma": 90.0}}}, "ground_state": {"method": "r²SCAN", "program": "dft", "energy_above_hull_meV_per_atom": 35, "magnetic_order": "ferromagnetic", "kind_of_order_is_decided_in_this_method": false}, "notes_on_the_results": {"notes": ["The slab, or the cell that it's set against, may not have kept the crystal's state of spins and orbitals. So its figures are unreliable, and none is given as a value.", "The remaining notes are on the crystal's structure and ground state.", "The magnetic order is undecided, since the lowest states are too close to rank with confidence. DFT often gives a metal weak moments that the real one lacks, so this one's may not be real."], "on_the_method": {"known_error": "None applies, since it gives no value."}}, "run_times": {"this_property": ["The learned potential PET-OMat, first guess at the structure, which DFT may not use (22 atoms): 9 s on 4 vCPUs (AMD EPYC).", "The learned potential PET-OMat, screening and relaxations of candidate slabs, 3 runs (at most 96 atoms): from 70 s (1 face) to 7.2 min (12 faces) on 16 vCPUs, summing to 10 min.", "r²SCAN relaxation in a fixed cell, 2 runs (spin-polarised, cell with vacuum): 34 min (44 atoms, 30 k-points, 7 steps) and 49 min (66 atoms, 20 k-points, 8 steps) on 16 vCPUs (AMD EPYC).", "r²SCAN relaxation in a fixed cell (44 atoms, 36 k-points, spin-polarised, cell with vacuum, 4 steps): 33 min on 32 vCPUs (AMD EPYC).", "r²SCAN single point, 6 runs (spin-polarised): from 77 s (22 atoms, 693 k-points) to 21 min (66 atoms, 42 k-points, cell with vacuum) on 16 vCPUs (AMD EPYC), summing to 52 min.", "r²SCAN relaxation in a fixed cell, with its SCF unconverged, 2 runs (spin-polarised, cell with vacuum): 8.6 min (44 atoms, 36 k-points) and 74 min (88 atoms, 18 k-points) on 16 vCPUs (AMD EPYC).", "r²SCAN relaxation in a fixed cell, unfinished (88 atoms, 18 k-points, spin-polarised, cell with vacuum): 5.0 h on 32 vCPUs (AMD EPYC).", "Together these used 238 vCPU-hours.", "These runs were for 4 cuts of its faces together."]}}